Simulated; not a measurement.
{"formula": "Nb3SBr6Cl", "space_group": "P3m1", "property": "Bader charges", "method": {"name": "r²SCAN+rVV10, with Bader's analysis of the density", "program": "our DFT code", "known_error": "In our tests on over 100 crystals, our DFT code's and VASP's mean charges of an element differed by 0.01 e in the median, and by about 0.3 e at most, in perchlorates, where our DFT code's match a calculation with all the electrons."}, "notes": ["Sites are numbered by element in the order of the structure's list, and are given only where an element's atoms differ by 0.05 e or more.", "A Bader charge is not an oxidation state: in a salt it's usually smaller, and in an alloy it also counts how the atoms share the space.", "Our own script averages the atoms' charges, and gives any maximum of the density on a bond between two like atoms of a non-metal or metalloid to those atoms."], "caution": "The crystal's structure or ground state is in some doubt; see the notes after the results.", "structure": {"cell": {"a": 7.053, "c": 6.333}, "sites": [["Nb", "3d", 0.1361, 0.8639, 0], ["S", "1a", 0, 0, 0.2709], ["Br", "3d", 0.5021, 0.4979, 0.231], ["Br", "3d", 0.83, 0.17, 0.7319], ["Cl", "1b", "1/3", "2/3", 0.8035]], "relaxed_in": "r²SCAN+rVV10", "starting_structure": "a calculated one, made by putting other elements into a structure from the Materials Project or the Crystallography Open Database and relaxing it with the learned potential PET-OMat"}, "values": {"mean_charges_e": {"Nb": 1.56, "S": -0.87, "Br": -0.52, "Cl": -0.68}, "charges_of_unlike_sites_e": {"Br1": -0.56, "Br2": -0.49}, "mean_basin_volumes_Å3": {"Nb": 13.7, "S": 24.5, "Br": 30.1, "Cl": 26.4}}, "ground_state": {"method": "r²SCAN+rVV10", "program": "our DFT code", "energy_above_hull_meV_per_atom": 7, "magnetic_order": "none"}, "notes_on_the_results": {"notes": ["The remaining notes are on the crystal's structure and ground state.", "At its size, the gap in r²SCAN+rVV10 is typically 20 to 40% too narrow, by our tests, and can be under half the real one."]}, "run_times": {"this_property": ["Our DFT code, r²SCAN+rVV10 single point with Bader charges (11 atoms, 162 k-points): 37 s on 4 vCPUs (Intel Xeon)."]}}